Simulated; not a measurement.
{"formula": "CrVSe4", "space_group": "P-6m2", "property": "Bader charges", "method": {"name": "r²SCAN+rVV10, with Bader's analysis of the density", "program": "our DFT code", "known_error": "In our tests on over 100 crystals, our DFT code's and VASP's mean charges of an element differed by 0.01 e in the median, and by about 0.3 e at most, in perchlorates, where our DFT code's match a calculation with all the electrons."}, "notes": ["Sites are numbered by element in the order of the structure's list, and are given only where an element's atoms differ by 0.05 e or more.", "A Bader charge is not an oxidation state: in a salt it's usually smaller, and in an alloy it also counts how the atoms share the space.", "Our own script averages the atoms' charges, and gives any maximum of the density on a bond between two like atoms of a non-metal or metalloid to those atoms.", "The remaining notes are on the crystal's structure and ground state.", "r²SCAN+rVV10 can choose the wrong magnetic order, or give one to a crystal that really has none."], "caution": "The crystal's structure or ground state is in some doubt; see the notes after the results.", "structure": {"cell": {"a": 3.318, "c": 12.857}, "sites": [["Cr", "1a", 0, 0, 0], ["V", "1d", "1/3", "2/3", 0.5], ["Se", "2g", 0, 0, 0.3766], ["Se", "2h", "1/3", "2/3", 0.1217]], "relaxed_in": "r²SCAN+rVV10", "starting_structure": "a calculated one from the Open Quantum Materials Database"}, "values": {"mean_charges_e": {"Cr": 1.14, "V": 1.36, "Se": -0.62}, "charges_of_unlike_sites_e": {"Se1": -0.68, "Se2": -0.57}, "mean_basin_volumes_Å3": {"Cr": 10.2, "V": 9.8, "Se": 25.6}}, "ground_state": {"method": "r²SCAN+rVV10", "program": "our DFT code", "energy_above_hull_meV_per_atom": 87, "magnetic_order": "ferrimagnetic", "kind_of_order_is_decided_in_this_method": false}, "notes_on_the_results": {"notes": ["The remaining notes are on the crystal's structure and ground state.", "The magnetic order is undecided, since the states that were compared may fill their orbitals differently.", "In its magnetic order, a distortion strains the crystal by up to 0.3% and shifts atoms by up to 0.01 Å, which is averaged out in the structure that is given.", "Calculated moments can open a gap as narrow as this crystal's in one that is really a metal, as r²SCAN's do in TaSe₂, though a real gap may also be wider."]}, "run_times": {"this_property": ["Our DFT code, r²SCAN+rVV10 single point with Bader charges (24 atoms, 80 k-points, spin-polarised): 2.2 min on 16 vCPUs (AMD EPYC)."]}}